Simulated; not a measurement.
{"formula": "BaGa4Sb2O12", "space_group": "I4/m", "property": "electric field gradients and quadrupole couplings", "method": {"name": "r²SCAN", "program": "dft", "known_error": "In our tests on 74 crystals, 83 quadrupole couplings of various elements lay typically 10% from the measured ones, and within 25% four times in five, though small ones can be far off."}, "notes": ["The gradients are for atoms at rest. Vzz is the tensor's principal value of largest size. A coupling is the size of eQVzz/h, for the isotope's tabulated quadrupole moment Q (Stone, IAEA, INDC(NDS)-0833, 2021). A site's number counts its element's sites in the structure's order.", "Spin–orbit coupling is left out, which can move the gradients at and beside Sb. In our tests it moved some heavy elements' by next to nothing, and Bi's in Bi₂Se₃ by over half.", "The remaining notes are on the crystal's structure and ground state.", "The gap in r²SCAN is typically 20 to 30% too narrow, by our tests."], "structure": {"cell": {"a": 10.071, "c": 9.047}, "sites": [["Ba", "4e", 0, 0, 0.2174], ["Ga", "16i", 0.1496, 0.3361, 0.1656], ["Sb", "8h", 0.166, 0.6511, 0], ["O", "8h", 0.1516, 0.197, 0], ["O", "8h", 0.1592, 0.4576, 0], ["O", "16i", 0.0411, 0.6695, 0.168], ["O", "16i", 0.1533, 0.2012, 0.3351]], "relaxed_in": "r²SCAN", "starting_structure": "a guess, made by putting other elements into another crystal's structure, and relaxing or resizing it with learned potentials"}, "values": {"sites": {"Ba": {"Vzz_1e21_V_per_m2": 13.7, "asymmetry": 0.0, "isotope": "137Ba", "quadrupole_coupling_size_MHz": 78.1, "highest_NQR_line_MHz": 39.0}, "Ga": {"Vzz_1e21_V_per_m2": 2.51, "asymmetry": 0.34, "isotope": "69Ga", "quadrupole_coupling_size_MHz": 10.4, "highest_NQR_line_MHz": 5.29}, "Sb": {"Vzz_1e21_V_per_m2": 4.87, "asymmetry": 0.12, "Vzz_axis": "at right angles to c", "isotope": "121Sb", "quadrupole_coupling_size_MHz": 64.0, "highest_NQR_line_MHz": 19.1}, "O1": {"Vzz_1e21_V_per_m2": 4.17, "asymmetry": 0.55, "isotope": "17O", "quadrupole_coupling_size_MHz": 2.58, "highest_NQR_line_MHz": 0.736}, "O2": {"Vzz_1e21_V_per_m2": -10.3, "asymmetry": 0.7, "isotope": "17O", "quadrupole_coupling_size_MHz": 6.38, "highest_NQR_line_MHz": 1.77}, "O3": {"Vzz_1e21_V_per_m2": -9.63, "asymmetry": 0.55, "isotope": "17O", "quadrupole_coupling_size_MHz": 5.96, "highest_NQR_line_MHz": 1.7}, "O4": {"Vzz_1e21_V_per_m2": 5.34, "asymmetry": 0.69, "isotope": "17O", "quadrupole_coupling_size_MHz": 3.31, "highest_NQR_line_MHz": 0.921}}}, "ground_state": {"method": "r²SCAN", "program": "dft", "energy_above_hull_meV_per_atom": 0, "magnetic_order": "none"}, "notes_on_the_results": {"notes": ["Among the atoms of Sb, Vzz lies along 2 different directions.", "By Löwdin's projections, Sb's p orbital along the axis of Vzz holds 0.58 electrons, and the two across it 0.58 each on average. These counts move charge from anions to cations, so they compare only between sites with like neighbours, and to about 0.03 electron. In our tests an imbalance of under 0.2 electron followed the gradient poorly."]}, "run_times": {"this_property": ["r²SCAN single point with electric field gradients (38 atoms, 96 k-points): 13 s on 16 vCPUs (AMD EPYC).", "r²SCAN single point (38 atoms, 96 k-points): 20 s on 16 vCPUs (AMD EPYC).", "Together these used 8.8 vCPU-minutes."]}}